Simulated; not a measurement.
{"formula": "Ba5Ge2Bi", "space_group": "I4/mcm", "property": "Bader charges", "method": {"name": "r²SCAN, with Bader's analysis of the density", "program": "our DFT code", "known_error": "In our tests on over 100 crystals, our DFT code's and VASP's mean charges of an element differed by 0.01 e in the median, and by about 0.3 e at most, in perchlorates, where our DFT code's match a calculation with all the electrons."}, "notes": ["Sites are numbered by element in the order of the structure's list, and are given only where an element's atoms differ by 0.05 e or more.", "A Bader charge is not an oxidation state: in a salt it's usually smaller, and in an alloy it also counts how the atoms share the space.", "Our own script averages the atoms' charges, and gives any maximum of the density on a bond between two like atoms of a non-metal or metalloid to those atoms.", "Electrons between the atoms, as in an electride, count as an atom's unless the density has a maximum there.", "The values leave out spin–orbit coupling.", "The remaining notes are on the crystal's structure and ground state.", "r²SCAN can give a metal moments that are too large, or that the real one lacks, and can choose the wrong order."], "caution": "The crystal's structure or ground state is in some doubt; see the notes after the results.", "values": {"mean_charges_e": {"Ba": 1.1, "Ge": -1.69, "Bi": -1.93}, "charges_of_unlike_sites_e": {"Ba1": 1.15, "Ba2": 1.09}, "mean_basin_volumes_Å3": {"Ba": 34.0, "Ge": 42.5, "Bi": 61.6}, "electrons_outside_the_atoms_per_formula_unit": 0.19}, "structure": {"cell": {"a": 8.86, "c": 16.384}, "sites": [["Ba", "4c", 0, 0, 0], ["Ba", "16l", 0.1715, 0.6715, 0.1394], ["Ge", "8h", 0.3908, 0.8908, 0], ["Bi", "4a", 0, 0, 0.25]], "relaxed_in": "r²SCAN", "starting_structure": "a calculated one from the Alexandria database"}, "ground_state": {"method": "r²SCAN", "program": "our DFT code", "energy_above_hull_meV_per_atom": 7, "magnetic_order": "ferromagnetic", "kind_of_order_is_decided_in_this_method": false}, "notes_on_the_results": {"notes": ["The density has maxima away from the nuclei, whose 0.19 electrons per formula unit belong to no atom.", "The remaining notes are on the crystal's structure and ground state.", "The magnetic order is undecided, since a rougher run with opposed spins, which are slight within the atomic spheres, ended near or below parallel spins and wasn't followed up."]}, "run_times": {"this_property": ["Our DFT code, r²SCAN single point with Bader charges (16 atoms, 75 k-points, spin-polarised): 18 s on 16 vCPUs (AMD EPYC)."]}}